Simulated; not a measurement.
{"formula": "Ba2MgWO6", "space_group": "Fm-3m", "property": "point defect", "of": {"defect": "Co on Mg's site"}, "method": {"name": "HSE06 supercell at one k-point, with the atoms held where r²SCAN left them after a search in PBEsol, and corrected for its size", "program": "VASP 6.6.1, with our DFT code for the band gap and the permittivities, and pydefect 0.10.1 for the correction", "known_error": "Twelve levels of V to Ni in five semiconductors, none an oxide or halide, lay 0.2 eV too near the valence band on average and up to 0.75."}, "notes": ["Where Co has a partly filled d or f shell, its levels are less sure, since its structures and spins come from semilocal functionals, and a hybrid too can misplace such a shell.", "Only the nearest neighbours are listed, so longer bonds may be left out.", "The remaining notes are on the crystal's structure and ground state.", "In a wide-gap oxide of Ti, V, Nb, Ta, Mo or W, the gap in r²SCAN is typically 0 to 15% below the measured edge of absorption, by our tests."], "caution": "Some of these results are doubtful; see the notes after them.", "values": {"host_band_gap_eV": 4.32, "stable_charges": [3, 2, 1, 0, -1], "transition_levels": [{"charges": "+3/+2", "above_valence_band_eV": 0.5, "below_conduction_band_eV": 3.82}, {"charges": "+2/+1", "above_valence_band_eV": 0.6, "below_conduction_band_eV": 3.72}, {"charges": "+1/0", "above_valence_band_eV": 1.33, "below_conduction_band_eV": 2.98}, {"charges": "0/-1", "above_valence_band_eV": 4.06, "below_conduction_band_eV": 0.25}]}, "structure": {"cell": {"a": 8.113}, "sites": [["Ba", "8c", 0.25, 0.25, 0.25], ["Mg", "4a", 0, 0, 0], ["W", "4b", 0.5, 0.5, 0.5], ["O", "24e", 0.262, 0, 0]], "relaxed_in": "r²SCAN", "starting_structure": "a measured one from the Crystallography Open Database"}, "ground_state": {"method": "r²SCAN", "program": "our DFT code", "energy_above_hull_meV_per_atom": 0, "magnetic_order": "none"}, "notes_on_the_results": {"notes": ["Charges from +3 to −1 were calculated, in a supercell of 60 atoms whose images lie 9.9 Å apart. There, at one mean-value k-point, away from Γ, VASP relaxed 26 defect structures with PBEsol, and then, with r²SCAN, the best at each charge that the defect held. A relaxation stops, often at its first step in the second functional, once it is predicted to gain under 4 meV more in the first or 8 meV in the second, and that gain is counted. One that runs out of steps may have up to 50 meV left. The size correction (after Kumagai and Oba) uses a static permittivity of 21.", "VASP then ran HSE06 on five of the defect's structures and on the perfect cell, with the atoms held. Those are the states that were stable in r²SCAN or might become so, with any other spin that lay lowest in PBEsol but that neither of the two could hold, and the hybrid hasn't tested any other charge. The valence-band top is the perfect cell's highest level, moved by r²SCAN's step from its k-point to the true top, and the gap of 4.3 eV is HSE06's by our DFT code. These values leave out spin–orbit coupling, which narrows the ground state's gap by 0.03 eV.", "As the Fermi level rises through the gap, the defect's charge goes from +3 to +2, then +1, then 0, then −1. (+3/+2) lies 0.50 eV above the valence-band top and 3.82 eV below the conduction-band bottom. (+2/+1) lies 0.60 eV above the valence-band top and 3.72 eV below the conduction-band bottom. (+1/0) lies 1.33 eV above the valence-band top and 2.98 eV below the conduction-band bottom. (0/−1) lies 4.06 eV above the valence-band top and 0.25 eV below the conduction-band bottom.", "Counting from the valence-band top, the study from r²SCAN's energies, in the same gap, has (+3/+2) at 1.15 eV; (+2/+1) at 1.28 eV; (+1/0) at 1.82 eV; (0/−1) at 3.42 eV.", "At a charge of +1, with four unpaired electrons and 79% of the atoms' spin on one Co, it has 6 O at 1.95 to 2.12 Å, where Mg had 6 O at 2.13 Å. At a charge of 0, with three unpaired electrons and 91% of the atoms' spin on one Co, it has 6 O at 2.13 Å, where Mg had 6 O at 2.13 Å. At a charge of +2, with three unpaired electrons and 82% of the atoms' spin on one Co, it has 6 O at 1.77 to 2.11 Å, where Mg had 6 O at 2.13 Å. At a charge of −1, with two unpaired electrons and 80% of the atoms' spin on one Co, it has 6 O at 2.14 Å, where Mg had 6 O at 2.13 Å. At a charge of +3, with two unpaired electrons and 63% of the atoms' spin on one Co, it has 6 O at 1.78 to 2.03 Å, where Mg had 6 O at 2.13 Å.", "At a charge of +3, HSE06 leaves a force of 0.8 eV/Å, net of any in the perfect cell, on an atom, so that state might gain up to some tenths of an eV by relaxing.", "In r²SCAN another spin lay about as low at a charge of +2. The hybrid may not have been run with that spin, so such a charge may be more stable than it seems here.", "The charge +2 is stable by only 0.05 eV, which is within this method's error, so it may not be stable at all. In such a compound of W, HSE06's gap may be too wide as well as too narrow, and the levels' depths err with it."]}, "run_times": {"this_property": ["Our DFT code, HSE06 single point (10 atoms, 4×4×4 k-mesh): 11 s on 16 vCPUs (AMD EPYC).", "Our DFT code, r²SCAN single point with band energies (10 atoms, 5×5×5 k-mesh, bands at 4 k-points): 7 s on 4 vCPUs (Intel Xeon Platinum 8488C).", "Our DFT code, r²SCAN DFPT Γ-point phonons, permittivity and Born charges with their ground state (10 atoms, 4×4×4 k-mesh, further k-points of its own for the field's response): 27 s on 4 vCPUs (AMD EPYC).", "pydefect, finite-size charge corrections, 35 runs: 2 to 3 s each on 4 vCPUs (AMD EPYC), summing to 90 s.", "Its runs, timed or not, include those on the perfect crystal, and the semilocal search for the defect's structures."]}}